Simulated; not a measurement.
{"formula": "Ca5Al2Sn5", "space_group": "C2/m", "property": "plasma frequency and Fermi velocity", "method": {"name": "r²SCAN", "program": "The DFT code and BoltzTraP2 26.3.1", "known_error": "In our tests on 28 metals, its plasma frequencies missed the measured ones by 13% in the median and were mostly too high, most of all in the magnets Fe and FeSn, at 1.7 and 2.6 times the measured."}, "notes": ["BoltzTraP2 interpolated the bands from 3989 irreducible k-points. The sums over the Fermi surface are at 300 K, without spin–orbit coupling. The plasma frequency is Drude's, unscreened. All electrons are taken to have one mean free path λ, which isn't calculated. Correlations that make electrons heavier are left out."], "caution": "The crystal's structure or ground state is in some doubt; see the notes after the results.", "values": {"plasma_frequency_eV": 2.09, "rms_fermi_velocity_1e5_m_per_s": 5.09, "resistivity_times_mean_free_path_1e-16_ohm_m2": 62.6, "lowest_plasma_frequency_eV": 1.41, "highest_plasma_frequency_eV": 2.59, "resistivity_times_mean_free_path_along_best_axis_1e-16_ohm_m2": 43.8, "resistivity_times_mean_free_path_along_worst_axis_1e-16_ohm_m2": 114}, "structure": {"cell": {"a": 16.286, "b": 4.746, "c": 11.074, "beta": 130.02}, "sites": [["Ca", "2a", 0, 0, 0], ["Ca", "4i", 0.0887, 0, 0.4123], ["Ca", "4i", 0.1934, 0, 0.8208], ["Al", "4i", 0.349, 0, 0.6974], ["Sn", "2d", 0, 0.5, 0.5], ["Sn", "4i", 0.2553, 0, 0.3387], ["Sn", "4i", 0.4365, 0, 0.1471]], "relaxed_in": "r²SCAN", "starting_structure": "a calculated one from the Alexandria database"}, "ground_state": {"method": "r²SCAN", "program": "dft", "energy_above_hull_meV_per_atom": 73, "magnetic_order": "none"}, "notes_on_the_results": {"notes": ["The plasma frequency is 2.59 eV along b, 2.09 at 8° from c and 1.41 at 8° from the normal to the bc plane, with a root mean square of 2.09. On their own k-mesh, these sums have 0.18 states per eV and atom at the Fermi level.", "The resistivity times λ is 43.8 × 10⁻¹⁶ Ω m² along b, 60.9 at 7° from c and 114 at 7° from the normal to the bc plane, with a harmonic mean of 62.6.", "The remaining notes are on the crystal's structure and ground state.", "The crystal's relaxation moved far from the starting structure."]}, "run_times": {"this_property": ["r²SCAN single point with band energies, 10 runs (12 atoms, 160 k-points): from 14 s (bands at 72 k-points) to 85 s (bands at 1,994 k-points) on 16 vCPUs (AMD EPYC), summing to 5.8 min.", "BoltzTraP2, band interpolation and Boltzmann transport, 4 runs (12 atoms, 6 bands): from 2 s (72 irreducible k-points) to 10 s (1,352 irreducible k-points) on 4 vCPUs (AMD EPYC), summing to 21 s.", "BoltzTraP2, band interpolation and Boltzmann transport (12 atoms, 6 bands, 3,989 irreducible k-points): 36 s on 32 vCPUs (AMD EPYC).", "Together these used 1.9 vCPU-hours."]}}